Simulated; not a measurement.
{"formula": "Cu6CrO8", "space_group": "Fm-3m", "property": "band gap", "method": {"name": "HSE06, without phonons or spin–orbit coupling", "program": "dft", "known_error": "In our tests on 44 magnetic insulators of 3d metals, HSE06 missed the measured gap, mostly an edge of absorption, by 0.7 eV on average, and was usually too wide."}, "notes": ["Whether the gap is direct is judged in the zone of the magnetic cell, which is twice as large as the crystal's primitive cell and folds its bands.", "HSE06 can hold up moments and open a false gap in a compound that is really a metal, as many with one d electron or a mixed valence are.", "The remaining notes are on the crystal's structure and ground state.", "r²SCAN binds monovalent Cu in oxides too weakly against divalent Cu and the metal, by about 0.1 eV for each Cu atom in our test against measurement. So it makes Cu₂O unstable against CuO and Cu, though the real one is stable.", "r²SCAN+U can choose the wrong magnetic order, or give one to a crystal that really has none."], "caution": "The crystal's structure or ground state is in some doubt; see the notes after the results.", "structure": {"cell": {"a": 9.004}, "sites": [["Cu", "24d", 0, 0.25, 0.25], ["Cr", "4a", 0, 0, 0], ["O", "32f", 0.1358, 0.1358, 0.1358]], "relaxed_in": "r²SCAN+U (U = 1 eV on Cr)", "starting_structure": "a calculated one, made by putting other elements into a structure from the Materials Project or the Crystallography Open Database and relaxing it with the learned potential PET-OMat"}, "values": {"band_gap_eV": 1.87, "gap_type": "indirect", "least_direct_gap_eV": 2.01, "sizes_of_the_largest_moments_within_atomic_spheres_μB": {"Cr": 2.11, "Cu": 0.69, "O": 0.12}}, "ground_state": {"method": "r²SCAN+U", "program": "dft", "energy_above_hull_meV_per_atom": 96, "band_gap_eV": 0.06, "magnetic_order": "antiferromagnetic", "kind_of_order_is_decided_in_this_method": false}, "notes_on_the_results": {"notes": ["The remaining notes are on the crystal's structure and ground state.", "The magnetic order is undecided, since the lowest states are too close to rank with confidence.", "In its magnetic order, a distortion shifts atoms by up to 0.01 Å, which is averaged out in the structure that is given."]}, "run_times": {"this_property": ["HSE06 single point with band energies, 2 runs (30 atoms, 24 k-points, spin-polarised): 2.2 min (bands at 5 k-points) and 2.6 min (bands at 6 k-points) on 16 vCPUs."]}}